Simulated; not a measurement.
{"formula": "BaWTeO5F2", "space_group": "P2_1/c", "property": "point defect", "of": {"defect": "Nb on W's site"}, "method": {"name": "r²SCAN supercell at one k-point, searched from several starting structures in PBEsol, corrected for its size, and set against HSE06's band edges", "program": "VASP 6.6.1, with our DFT code for the band edges and the permittivity, and pydefect 0.10.1 for the correction", "known_error": "Twenty-four acceptors' levels were 0.26 eV from measured ones on average, and mostly too deep; formation energies were 0.5 eV off for Schottky and Frenkel pairs, nearly all in halides, and a like calculation of neutral oxygen vacancies was 0.8 eV off."}, "notes": ["Charges from +1 to −1 were calculated, in a supercell of 80 atoms whose images lie 11.0 Å apart. There, at one mean-value k-point, away from Γ, VASP relaxed nine defect structures with PBEsol, and then, with r²SCAN, the best at each charge that the defect held. A relaxation stops, often at its first step in the second functional, once it is predicted to gain under 4 meV more in the first or 8 meV in the second, and that gain is counted. One that runs out of steps may have up to 50 meV left. The size correction (after Kumagai and Oba) uses a static permittivity of 8 to 27 by axis.", "The band edges are HSE06's, by our DFT code, 4.5 eV apart. Aligned by the mean electrostatic potential, HSE06's valence-band top lies 0.53 eV below r²SCAN's, and its conduction-band bottom 0.42 eV above r²SCAN's, whose gap is 3.58 eV with the supercell's settings. These values leave out spin–orbit coupling, which narrows the ground state's gap by 0.05 eV. Unless it is said below, a deep level stays put while those edges move, so its depth changes by that edge's shift.", "This Nb has no valence electron left to give once the defect's charge is −1, so at +1 the further holes are on the host's atoms. Only the nearest neighbours are listed, so longer bonds may be left out.", "The remaining notes are on the crystal's structure and ground state.", "In a wide-gap oxide of Ti, V, Nb, Ta, Mo or W, the gap in r²SCAN is typically 0 to 15% below the measured edge of absorption, by our tests."], "caution": "Some of these results are doubtful; see the notes after them.", "values": {"stable_charges": null, "transition_levels": null}, "structure": {"cell": {"a": 5.488, "b": 9.968, "c": 12.33, "beta": 115.14}, "sites": [["Ba", "4e", 0.0793, 0.044, 0.3378], ["W", "4e", 0.3875, 0.2349, 0.641], ["Te", "4e", 0.4287, 0.6114, 0.5714], ["O", "4e", 0.2657, 0.736, 0.7684], ["O", "4e", 0.2885, 0.0984, 0.15], ["O", "4e", 0.2925, 0.1617, 0.7588], ["O", "4e", 0.2897, 0.5147, 0.408], ["O", "4e", 0.4083, 0.2495, 0.9852], ["F", "4e", 0.0002, 0.6715, 0.9718], ["F", "4e", 0.4163, 0.0309, 0.5999]], "relaxed_in": "r²SCAN", "starting_structure": "a measured one from the Crystallography Open Database"}, "ground_state": {"method": "r²SCAN", "program": "our DFT code", "energy_above_hull_meV_per_atom": 0, "magnetic_order": "none"}, "notes_on_the_results": {"notes": ["The defect's levels aren't settled, since at a charge of +1 a run didn't finish or didn't settle.", "The study goes on without counting those runs of the defect, so none of the numbers below is settled. As the Fermi level rises through the gap, the defect's charge goes from +1 to 0, then −1. (+1/0) isn't settled: it comes out 1.09 eV above the valence-band top and 3.44 eV below the conduction-band bottom, but would move towards the trapped hole's level by as much as that one is too deep. The crossing (+1/−1) doesn't depend on that, and lies 1.23 eV above the valence-band top. (0/−1) lies 1.36 eV above the valence-band top and 3.17 eV below the conduction-band bottom: its hole traps itself on and around one Te (one with 5 O neighbours). That comes from the closed shell's own orbital, counted from the band edge, which avoids the self-interaction that spreads such a carrier. This level moves with that edge, so HSE06's shift is no part of its depth. In our tests a carrier that spreads this far over its neighbours came out 0.2 to 0.3 eV too deep in a cell of the usual size. A missing state could only deepen the acceptor level.", "At a charge of −1, it has 4 O at 1.82 to 2.06 Å and 2 F at 2.20 Å, where W had 4 O at 1.75 to 1.98 Å and 2 F at 2.09 to 2.12 Å. At a charge of +1, it has 4 O at 1.78 to 2.08 Å and 2 F at 2.09 to 2.18 Å, where W had 4 O at 1.75 to 1.98 Å and 2 F at 2.09 to 2.12 Å. At a charge of 0 the defect has the trapped hole. 29% of its orbital is on one Te, with 45% in all on four O nearby. The Te's 5 bonds to O, of 1.93 to 2.21 Å, shorten by between 0.03 and 0.18 Å.", "Formation energy, not settled: 0.56 eV with the Fermi level in mid-gap (0.37 eV at the valence-band top and −1.70 eV at the conduction-band bottom), under the conditions of growth that favour the defect most, with chemical potentials, counted from the elements at 0 K, of −7.40 eV for Nb and −6.18 eV for W, in equilibrium with O₂ gas at 1000 K and 1 bar, solid TeO₂ from the Materials Project, solid Ba₄Nb₂O₃F₁₂ from the Materials Project, solid BaF₂ from the Materials Project and solid Ba₂Nb₆O₁₅(TeO₃)₂ from the Materials Project. Where the energy is below zero, the defect would form until it had moved the Fermi level.", "At a charge of 0 the defect can capture an electron from the conduction-band bottom, which frees 3.17 eV. Its luminescence isn't settled, since its levels aren't, so these numbers are only for information. The atoms then move, by 4.4 amu^½ Å in mass-weighted distance, and give 1.21 eV to phonons, so the emission peaks at 1.96 eV. Of that relaxation, 0.38 eV is the correction for the cell's size, mostly for the ions' polarisation beyond it. The motion and its forces are only those within the cell. By the forces that set off that motion, the phonons' mean energy is 69 meV, and so the Huang–Rhys factor is 17. That makes the band 0.68 eV wide at half its height in the cold, and 0.73 eV at 300 K. The two states' parabolas cross 0.79 eV up, which is the classical barrier to capture without light. Any error in HSE06's gap passes into these energies.", "At a charge of +1 at least one starting structure didn't settle, or rearranged the whole cell, and is left out. Where Nb has a partly filled d or f shell, its levels are less sure, since r²SCAN misplaces such a shell."]}, "run_times": {"this_property": ["Our DFT code, r²SCAN single point (40 atoms, 16 k-points): 24 s on 4 vCPUs (AMD EPYC).", "Our DFT code, HSE06 single point with band energies (40 atoms, 8 k-points, bands at 1 k-point): 5.1 min on 16 vCPUs (AMD EPYC).", "Our DFT code, r²SCAN single point with band energies (40 atoms, 45 k-points, bands at 4 k-points): 18 s on 16 vCPUs (AMD EPYC).", "Our DFT code, r²SCAN DFPT Γ-point phonons, permittivity and Born charges with their ground state (40 atoms, 16 k-points, further k-points of its own for the field's response): 2.2 min on 16 vCPUs (AMD EPYC).", "pydefect, finite-size charge corrections, 16 runs: 2 to 4 s each on 4 vCPUs (AMD EPYC), summing to 47 s.", "Its runs, timed or not, include those on the perfect crystal, and any on an element, but not those behind its hull of competing phases."]}}